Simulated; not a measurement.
{"formula": "Mg5NiCu4", "space_group": "P4/mmm", "property": "magnetic ground state among collinear orders", "method": {"name": "r²SCAN", "program": "dft", "known_error": "On metals of V to Ni other than oxides and halides in our tests, it told rightly whether a magnet has a net moment or is an antiferromagnet in 82 of 96, made strong magnets' net moments 14% too large on average, and gave moments to 13 of 22 that have no magnetic order. Its competing phases and elements may have used any of our builds. Put on one zero, their energies agreed within 0.13 meV per atom in nine of ten, but about one magnetic run in fifty ended in another state."}, "notes": ["The moments are spins alone, and a site's is that within a sphere whose radius is about 0.4 of its atom's shortest bond.", "Moments that are too large can reverse the polarisation's sign, as they do in iron.", "In our tests r²SCAN made most magnetic metals' net moments too large, a few by over half. A weak moment can be several times too large, and even a large one may not be real."], "caution": "Some of these results are doubtful; see the notes after them.", "structure": {"cell": {"a": 3.086, "c": 15.633}, "sites": [["Mg", "1a", 0, 0, 0], ["Mg", "2g", 0, 0, 0.2024], ["Mg", "2g", 0, 0, 0.4054], ["Ni", "1d", 0.5, 0.5, 0.5], ["Cu", "2h", 0.5, 0.5, 0.1008], ["Cu", "2h", 0.5, 0.5, 0.305]], "relaxed_in": "r²SCAN", "starting_structure": "a calculated one from the Alexandria database"}, "values": {"magnetic_order": "ferromagnetic", "kind_of_order_is_decided_in_this_method": false, "net_moment_μB_per_formula_unit": 0.27, "magnetisation_T": 0.021, "site_moments_μB": {"Ni": 0.31}, "spin_polarisation_at_fermi_level_percent": -8, "list_of_orders": [{"order": "parallel spins", "energy_meV_per_magnetic_atom": 0}, {"order": "spins opposed in all of the Ni–Ni pairs at 15.63 Å", "energy_meV_per_magnetic_atom": 0.9}, {"order": "no moments", "energy_meV_per_magnetic_atom": 3.7}]}, "ground_state": {"method": "r²SCAN", "program": "dft", "energy_above_hull_meV_per_atom": 58}, "notes_on_the_results": {"notes": ["By their coarse meshes of k-points, the list's energies can be several meV off.", "The polarisation is averaged over about 0.1 eV, and is negative since it favours the minority spin.", "The magnetic order is undecided, since the lowest states are too close to rank with confidence. The values are for one of them. DFT often gives a metal weak moments that the real one lacks, so this one's may not be real.", "This is the lowest state found from seven collinear starts. The list's distances and energies, per Ni, are from rougher runs with fewer k-points, on the structure relaxed from parallel spins. With the full k-points, and relaxed only where that promised a gain, the best other state lies 0.5 meV per Ni higher."]}}